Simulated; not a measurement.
{"formula": "Tl2BiInCl6", "space_group": "R3", "property": "effective masses", "method": {"name": "r²SCAN+rVV10 without spin–orbit coupling or phonons, as the bare bands' conductivity masses, averaged over each edge's carriers at 300 K", "program": "The DFT code and BoltzTraP2 26.3.1", "known_error": "Without spin–orbit coupling, masses in compounds of Tl, Pb, Bi, Po or At can be far off, and in our tests on two lead chalcogenides were about four times the measured ones or more."}, "notes": ["A carrier's mass is the harmonic mean over directions.", "The distance to the next band is the least at one k-point, among the states within 0.1 eV of the edge.", "Spin–orbit coupling on its heavy atoms can change the masses markedly.", "Coordinates of k are in the reciprocal axes of the conventional cell.", "The remaining notes are on the crystal's structure and ground state.", "Without spin–orbit coupling, the gap in r²SCAN+rVV10 of a compound of Pb, Bi or Po can be far wider than the real one, as it is in PbTe and Bi₂Te₃.", "With spin–orbit coupling a gap in r²SCAN+rVV10 is usually too narrow, so it needn't be nearer the real one than the gap without."], "caution": "The crystal's structure or ground state is in some doubt; see the notes after the results.", "structure": {"cell": {"a": 8.033, "c": 16.4}, "sites": [["Tl", "3a", 0, 0, 0], ["Tl", "3a", 0, 0, 0.4737], ["Bi", "3a", 0, 0, 0.7281], ["In", "3a", 0, 0, 0.2496], ["Cl", "9b", -0.0058, 0.3982, 0.4723], ["Cl", "9b", 0.0847, 0.6798, 0.2922]], "relaxed_in": "r²SCAN+rVV10", "starting_structure": "a calculated one from the Alexandria database"}, "values": {"electron_mass_mₑ": 1.3, "electron_masses_by_direction_mₑ": {"in the ab plane": 4.1, "along c": 0.55}, "electron_density_of_states_mass_mₑ": 2.7, "effective_density_of_conduction_states_at_300_K_per_cm3": 1.1e+20, "conduction_bottom_at": "zone-boundary point k = (0, 0, 1.5)", "distance_to_the_next_conduction_band_eV": 0.38, "hole_mass_mₑ": 0.94, "hole_masses_by_direction_mₑ": {"in the ab plane": 0.88, "along c": 1.1}, "hole_density_of_states_mass_mₑ": 0.89, "effective_density_of_valence_states_at_300_K_per_cm3": 2.1e+19, "valence_top_at": "Γ", "distance_to_the_next_valence_band_eV": 1.34}, "ground_state": {"method": "r²SCAN+rVV10", "program": "dft", "energy_above_hull_meV_per_atom": 100, "magnetic_order": "none"}, "notes_on_the_results": {"notes": ["The remaining notes are on the crystal's structure and ground state.", "The crystal's relaxation moved far from the starting structure."]}, "run_times": {"this_property": ["r²SCAN+rVV10 single point with band energies (10 atoms, 50 k-points, bands at 30 k-points): 21 s on 4 vCPUs (Intel Xeon).", "r²SCAN+rVV10 single point with band energies, 5 runs (10 atoms, 50 k-points): from 15 s (bands at 263 k-points) to 30 s (bands at 320 k-points) on 16 vCPUs, summing to 95 s.", "BoltzTraP2, band interpolation and Boltzmann transport (10 atoms, 3 bands, 557 irreducible k-points): 13 s on 4 vCPUs (AMD EPYC).", "Together these used 28 vCPU-minutes."]}}